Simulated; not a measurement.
{"series": "Binding of L, with a charge of −1, to give Co(III) with 6 × L, at a net charge of −3", "what_changes": "the ligand L", "about": "These values are gathered from the members' own records, and the series may have further members that aren't given here. A pair of members is compared in the methods that have both. The methods disagree on it if two put it in opposite orders, each by more than any stated margin, and it's otherwise too close to tell if one is within that margin. Signs are counted likewise. A percentage is null where the mean size is within the margin. Agreement between methods doesn't show that they're right.", "quantities": [{"quantity": "log₁₀ K of binding, with 12 outer waters", "methods_and_checks": ["Single points in def2-TZVPD and SMD water, with any CCSD(T) in a local approximation (DLPNO) and near its basis limit, on B3LYP-D4's structures and vibrations of the lowest forms that a learned potential proposed, at 25 °C. Any CCSD(T) has ωB97M-V's outer waters. All methods share their arrangements, which scatter by about 6 kJ/mol a solute, so small differences between members may be chance. Against 553 binding constants that were measured, or follow from measured constants, ωB97M-V's values with 12 outer waters were 2.5 powers of ten off on average (50% of their mean size), with a mean error of +1.8. The other methods' average misses were: PBE0-D3(BJ) 3.3, r²SCAN-D4 2.9, CCSD(T) 2.5 (on 131). Between like-charged cases that differ only in the ion or the ligand, the 2741 changes were off by 67% of their measured mean size, and 92% of the 1754 of a power of ten or more had the right sign. Within one oxidation state, the 2708 changes were off by 67% of their measured mean size, and 92% of the 1736 of a power of ten or more had the right sign. The check of ωB97M-V, whose marks were 2 powers of ten, 50% and 85%, was missed."], "members": [{"member": "chloride, as Cl⁻", "note": "[CoCl₅(H₂O)]²⁻ + Cl⁻ ⇌ [CoCl₆]³⁻ + H₂O. For a cluster of [CoCl₅(H₂O)]²⁻: Its closed shell is unstable: letting the spins polarise lowers PBE0's energy by 0.02 eV in a small basis, but the energies are the closed shell's. For a cluster of [CoCl₆]³⁻: Its closed shell is unstable: letting the spins polarise lowers PBE0's energy by 0.03 eV in a small basis, but the energies are the closed shell's. Its record lists a doubt.", "ωB97M-V": -7.3, "PBE0-D3(BJ)": -6.9, "r²SCAN-D4": -8.5}, {"member": "fluoride, as F⁻", "note": "[CoF₅(H₂O)]²⁻ + F⁻ ⇌ [CoF₆]³⁻ + H₂O. Its record lists a doubt.", "ωB97M-V": -3.1, "PBE0-D3(BJ)": -4.6, "r²SCAN-D4": -4.3}], "agreement": {"margin": 0.5, "all methods": {"on_each_member's_sign": {"agree": 2, "disagree": 0}, "on_each_pair's_order": {"agree": 1, "disagree": 0}}, "PBE0-D3(BJ) against ωB97M-V": {"on_each_member's_sign": {"agree": 2, "disagree": 0}, "on_each_pair's_order": {"agree": 1, "disagree": 0}, "mean_difference": -0.55, "mean_absolute_difference_as_percent_of_the_mean_size": 18.3, "mean_absolute_difference_in_changes_between_members_as_percent_of_their_mean_size": 45.2}, "r²SCAN-D4 against ωB97M-V": {"on_each_member's_sign": {"agree": 2, "disagree": 0}, "on_each_pair's_order": {"agree": 1, "disagree": 0}, "mean_difference": -1.2, "mean_absolute_difference_as_percent_of_the_mean_size": 23.1, "mean_absolute_difference_in_changes_between_members_as_percent_of_their_mean_size": 0.0}}}, {"quantity": "log₁₀ K of binding, with no outer waters", "methods_and_checks": ["Single points in def2-TZVPD and SMD water, with any CCSD(T) in a local approximation (DLPNO) and near its basis limit, on B3LYP-D4's structures and vibrations of the lowest forms that a learned potential proposed, at 25 °C. Each species' form was chosen by ωB97M-V, allowing for outer waters, and so needn't be its lowest without them, or in another method. Against 553 binding constants that were measured, or follow from measured constants, ωB97M-V's values with no outer waters were 9.3 powers of ten off on average (185% of their mean size), with a mean error of +9.3. The other methods' average misses were: PBE0-D3(BJ) 10.0, r²SCAN-D4 10.1, LC-ωPBE-D3(BJ) 10.4, CCSD(T) 9.1 (on 188). Between like-charged cases that differ only in the ion or the ligand, the 2741 changes were off by 121% of their measured mean size, and 93% of the 1754 of a power of ten or more had the right sign. Within one oxidation state, the 2708 changes were off by 120% of their measured mean size, and 93% of the 1736 of a power of ten or more had the right sign. The check of ωB97M-V, whose marks were 2 powers of ten, 50% and 85%, was missed."], "members": [{"member": "chloride, as Cl⁻", "note": "[CoCl₅(H₂O)]²⁻ + Cl⁻ ⇌ [CoCl₆]³⁻ + H₂O. For [CoCl₅(H₂O)]²⁻: Its closed shell is unstable: letting the spins polarise lowers PBE0's energy by 0.04 eV in a small basis, but the energies are the closed shell's. For [CoCl₆]³⁻: Its closed shell is unstable: letting the spins polarise lowers PBE0's energy by 0.06 eV in a small basis, but the energies are the closed shell's. Its record lists a doubt.", "ωB97M-V": -6.0, "PBE0-D3(BJ)": -6.2, "r²SCAN-D4": -6.3, "LC-ωPBE-D3(BJ)": -6.5}, {"member": "fluoride, as F⁻", "note": "[CoF₅(H₂O)]²⁻ + F⁻ ⇌ [CoF₆]³⁻ + H₂O. Its record lists a doubt.", "ωB97M-V": 4.9, "PBE0-D3(BJ)": 4.4, "r²SCAN-D4": 5.1, "LC-ωPBE-D3(BJ)": 4.0}], "agreement": {"margin": 0.5, "all methods": {"on_each_member's_sign": {"agree": 2, "disagree": 0}, "on_each_pair's_order": {"agree": 1, "disagree": 0}}, "PBE0-D3(BJ) against ωB97M-V": {"on_each_member's_sign": {"agree": 2, "disagree": 0}, "on_each_pair's_order": {"agree": 1, "disagree": 0}, "mean_difference": -0.35, "mean_absolute_difference_as_percent_of_the_mean_size": 6.4, "mean_absolute_difference_in_changes_between_members_as_percent_of_their_mean_size": 2.8}, "r²SCAN-D4 against ωB97M-V": {"on_each_member's_sign": {"agree": 2, "disagree": 0}, "on_each_pair's_order": {"agree": 1, "disagree": 0}, "mean_difference": -0.05, "mean_absolute_difference_as_percent_of_the_mean_size": 4.6, "mean_absolute_difference_in_changes_between_members_as_percent_of_their_mean_size": 4.6}, "LC-ωPBE-D3(BJ) against ωB97M-V": {"on_each_member's_sign": {"agree": 2, "disagree": 0}, "on_each_pair's_order": {"agree": 1, "disagree": 0}, "mean_difference": -0.7, "mean_absolute_difference_as_percent_of_the_mean_size": 12.8, "mean_absolute_difference_in_changes_between_members_as_percent_of_their_mean_size": 3.7}}}, {"quantity": "the product's shortest bond from the centre to that ligand, in Å", "methods_and_checks": ["B3LYP-D4 in C-PCM water, with no outer waters. Each species' form was chosen by ωB97M-V, allowing for outer waters, and so needn't be its lowest without them, or in another method."], "members": [{"member": "chloride, as Cl⁻", "note": "In [CoCl₆]³⁻. For [CoCl₆]³⁻: Its closed shell is unstable: letting the spins polarise lowers PBE0's energy by 0.06 eV in a small basis, but the energies are the closed shell's.", "B3LYP-D4": 2.334}, {"member": "fluoride, as F⁻", "note": "In [CoF₆]³⁻.", "B3LYP-D4": 1.886}]}]}